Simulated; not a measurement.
{"formula": "Zr5Au4Al", "space_group": "P4/mmm", "property": "Bader charges", "method": {"name": "r²SCAN, with Bader's analysis of the density", "program": "our DFT code", "known_error": "In our tests on over 100 crystals, our DFT code's and VASP's mean charges of an element differed by 0.01 e in the median, and by about 0.3 e at most, in perchlorates, where our DFT code's match a calculation with all the electrons."}, "notes": ["Sites are numbered by element in the order of the structure's list, and are given only where an element's atoms differ by 0.05 e or more.", "A Bader charge is not an oxidation state: in a salt it's usually smaller, and in an alloy it also counts how the atoms share the space.", "Our own script averages the atoms' charges, and gives any maximum of the density on a bond between two like atoms of a non-metal or metalloid to those atoms.", "Electrons between the atoms, as in an electride, count as an atom's unless the density has a maximum there.", "The values leave out spin–orbit coupling."], "caution": "The crystal's structure or ground state is in some doubt; see the notes after the results.", "values": {"mean_charges_e": {"Zr": 1.26, "Au": -1.37, "Al": -0.83}, "charges_of_unlike_sites_e": {"Zr1": 1.4, "Zr2": 1.39, "Zr3": 1.06}, "mean_basin_volumes_Å3": {"Zr": 15.6, "Au": 23.9, "Al": 21.0}}, "structure": {"cell": {"a": 3.08, "c": 20.521}, "sites": [["Zr", "1a", 0, 0, 0], ["Zr", "2g", 0, 0, 0.2004], ["Zr", "2g", 0, 0, 0.4009], ["Au", "2h", 0.5, 0.5, 0.1], ["Au", "2h", 0.5, 0.5, 0.2997], ["Al", "1d", 0.5, 0.5, 0.5]], "relaxed_in": "r²SCAN", "starting_structure": "a calculated one from the Alexandria database"}, "ground_state": {"method": "r²SCAN", "program": "our DFT code", "energy_above_hull_meV_per_atom": 71, "magnetic_order": "antiferromagnetic", "kind_of_order_is_decided_in_this_method": false}, "notes_on_the_results": {"notes": ["The remaining notes are on the crystal's structure and ground state.", "The magnetic order is undecided, since the lowest states are too close to rank with confidence. DFT often gives a metal weak moments that the real one lacks, so this one's may not be real."]}, "run_times": {"this_property": ["Our DFT code, r²SCAN single point with Bader charges, 2 runs (20 atoms, 256 k-points, spin-polarised): 84 to 86 s each on 16 vCPUs (AMD EPYC)."]}}